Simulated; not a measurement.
{"series": "A molecule breaks one of a surface atom's bonds (the etchant: H₂O; the surface: Si(111), with one OH on each top Si atom; the site: 1; the bond: to *Si (a back bond); the atom's end groups: (OH); the atom's bonds to the solid: 3)", "what_changes": "the proton's relay", "about": "These values are gathered from the members' own records, and the series may have further members that aren't given here. A pair of members is compared in the methods that have both. The methods disagree on it if two put it in opposite orders, each by more than any stated margin, and it's otherwise too close to tell if one is within that margin. Signs are counted likewise. A percentage is null where the mean size is within the margin. Agreement between methods doesn't show that they're right.", "quantities": [{"quantity": "the adsorption energy, in eV", "methods_and_checks": ["Plane-wave PAW DFT on slabs in VASP 6.6.1, with no zero-point terms. A learned potential proposed the structures, r²SCAN+rVV10 converged them, and any other method is a single point on those. Where 17 saddles from the same search were set against experiments, mostly for small molecules on silicon and metals, r²SCAN+rVV10's energy from the gas was off by 0.38 eV on average (70% of their mean size), and too low in 16. Against seven measured activation energies of eliminations from silanes, halodisilanes and germanes in the gas, r²SCAN+rVV10 with zero-point terms was off by 0.18 eV on average (8%), and missed our mark on the changes between like reactions (0.28 eV off, or about 100% of their mean size). On those molecules ωB97M-V (7%) and CCSD(T) (5%) met our marks. The highest step of one atom's removal didn't predict the measured activation energies of eight whole etches of Si and SiO₂, and missed our mark. Three of those, all by halogens or their atoms, had a stage for which no path to a stable product was found, and the other five were off by 0.8 eV on average (about 80%). These checks, and any counts of repeated searches, are from calculations in our DFT code, another code. The quickest 26 of 28 steps that were searched afresh in both codes had the same sort of outcome, though in one a search found only a part of the path. Their r²SCAN+rVV10 barriers and other energies differed by a mean 0.018 eV (under 2%), and by at most 0.05 eV but for two reaction energies (0.13 and 0.28 eV), whose searches probably found different products. The other 2 weren't compared. RPBE has no dispersion term, so can put a state that dispersion binds, as it does a large adsorbed molecule, far too high. The methods' agreement is therefore also counted without it. A value “on a cluster” is a hybrid's on the slab, corrected to the named method on a cluster that is cut from it, and so isn't independent of that hybrid's."], "members": [{"member": "H₂O", "note": "Its own record lists a doubt. Its path starts with one bond already parted, for which no saddle was located.", "r²SCAN+rVV10": -1.76, "CCSD(T) on a cluster": -1.59, "HSE06-D3(BJ)": -1.64, "rev-vdW-DF2": -1.69, "RPBE": -0.78, "ωB97M-V on a cluster": -1.61}, {"member": "none", "note": "Its own record lists a doubt.", "r²SCAN+rVV10": -0.84, "CCSD(T) on a cluster": -0.75, "HSE06-D3(BJ)": -0.8, "rev-vdW-DF2": -0.81, "RPBE": -0.38, "ωB97M-V on a cluster": -0.75}], "agreement": {"margin": 0.03, "all methods but CCSD(T) on a cluster and RPBE and ωB97M-V on a cluster": {"on_each_member's_sign": {"agree": 2, "disagree": 0}, "on_each_pair's_order": {"agree": 1, "disagree": 0}}, "all methods": {"on_each_member's_sign": {"agree": 2, "disagree": 0}, "on_each_pair's_order": {"agree": 1, "disagree": 0}}, "HSE06-D3(BJ) against r²SCAN+rVV10": {"on_each_member's_sign": {"agree": 2, "disagree": 0}, "on_each_pair's_order": {"agree": 1, "disagree": 0}, "mean_difference": 0.08, "mean_absolute_difference_as_percent_of_the_mean_size": 6.2, "mean_absolute_difference_in_changes_between_members_as_percent_of_their_mean_size": 8.7}, "rev-vdW-DF2 against r²SCAN+rVV10": {"on_each_member's_sign": {"agree": 2, "disagree": 0}, "on_each_pair's_order": {"agree": 1, "disagree": 0}, "mean_difference": 0.05, "mean_absolute_difference_as_percent_of_the_mean_size": 3.8, "mean_absolute_difference_in_changes_between_members_as_percent_of_their_mean_size": 4.3}, "CCSD(T) on a cluster against r²SCAN+rVV10": {"on_each_member's_sign": {"agree": 2, "disagree": 0}, "on_each_pair's_order": {"agree": 1, "disagree": 0}, "mean_difference": 0.13, "mean_absolute_difference_as_percent_of_the_mean_size": 10.0, "mean_absolute_difference_in_changes_between_members_as_percent_of_their_mean_size": 8.7}, "RPBE against r²SCAN+rVV10": {"on_each_member's_sign": {"agree": 2, "disagree": 0}, "on_each_pair's_order": {"agree": 1, "disagree": 0}, "mean_difference": 0.72, "mean_absolute_difference_as_percent_of_the_mean_size": 55.4, "mean_absolute_difference_in_changes_between_members_as_percent_of_their_mean_size": 56.5}, "ωB97M-V on a cluster against r²SCAN+rVV10": {"on_each_member's_sign": {"agree": 2, "disagree": 0}, "on_each_pair's_order": {"agree": 1, "disagree": 0}, "mean_difference": 0.12, "mean_absolute_difference_as_percent_of_the_mean_size": 9.2, "mean_absolute_difference_in_changes_between_members_as_percent_of_their_mean_size": 6.5}}}, {"quantity": "the reaction energy, in eV", "methods_and_checks": ["Plane-wave PAW DFT on slabs in VASP 6.6.1, with no zero-point terms. A learned potential proposed the structures, r²SCAN+rVV10 converged them, and any other method is a single point on those. Where 17 saddles from the same search were set against experiments, mostly for small molecules on silicon and metals, r²SCAN+rVV10's energy from the gas was off by 0.38 eV on average (70% of their mean size), and too low in 16. Against seven measured activation energies of eliminations from silanes, halodisilanes and germanes in the gas, r²SCAN+rVV10 with zero-point terms was off by 0.18 eV on average (8%), and missed our mark on the changes between like reactions (0.28 eV off, or about 100% of their mean size). On those molecules ωB97M-V (7%) and CCSD(T) (5%) met our marks. The highest step of one atom's removal didn't predict the measured activation energies of eight whole etches of Si and SiO₂, and missed our mark. Three of those, all by halogens or their atoms, had a stage for which no path to a stable product was found, and the other five were off by 0.8 eV on average (about 80%). These checks, and any counts of repeated searches, are from calculations in our DFT code, another code. The quickest 26 of 28 steps that were searched afresh in both codes had the same sort of outcome, though in one a search found only a part of the path. Their r²SCAN+rVV10 barriers and other energies differed by a mean 0.018 eV (under 2%), and by at most 0.05 eV but for two reaction energies (0.13 and 0.28 eV), whose searches probably found different products. The other 2 weren't compared. RPBE has no dispersion term, so can put a state that dispersion binds, as it does a large adsorbed molecule, far too high. The methods' agreement is therefore also counted without it. A value “on a cluster” is a hybrid's on the slab, corrected to the named method on a cluster that is cut from it, and so isn't independent of that hybrid's. A relay comes back unchanged, so it can't change this energy. Any differences here only show which forms of the surface and the product each case's search found."], "members": [{"member": "H₂O", "note": "Its own record lists a doubt. It's to the lowest product found, which is at another bond or site than the path. The path's own is -0.36 eV in r²SCAN+rVV10.", "r²SCAN+rVV10": -0.53, "HSE06-D3(BJ)": -0.33, "rev-vdW-DF2": -0.45, "RPBE": 0.33}, {"member": "none", "note": "Its own record lists a doubt.", "r²SCAN+rVV10": -0.52, "CCSD(T) on a cluster": -0.41, "HSE06-D3(BJ)": -0.32, "rev-vdW-DF2": -0.43, "RPBE": 0.34, "ωB97M-V on a cluster": -0.53}], "agreement": {"margin": 0.03, "all methods but RPBE and CCSD(T) on a cluster and ωB97M-V on a cluster": {"on_each_member's_sign": {"agree": 2, "disagree": 0}, "on_each_pair's_order": {"agree": 0, "disagree": 0, "too_close_to_tell": 1}}, "all methods": {"on_each_member's_sign": {"agree": 0, "disagree": 2}, "on_each_pair's_order": {"agree": 0, "disagree": 0, "too_close_to_tell": 1}}, "HSE06-D3(BJ) against r²SCAN+rVV10": {"on_each_member's_sign": {"agree": 2, "disagree": 0}, "on_each_pair's_order": {"agree": 0, "disagree": 0, "too_close_to_tell": 1}, "mean_difference": 0.2, "mean_absolute_difference_as_percent_of_the_mean_size": 38.1, "mean_absolute_difference_in_changes_between_members_as_percent_of_their_mean_size": null}, "rev-vdW-DF2 against r²SCAN+rVV10": {"on_each_member's_sign": {"agree": 2, "disagree": 0}, "on_each_pair's_order": {"agree": 0, "disagree": 0, "too_close_to_tell": 1}, "mean_difference": 0.085, "mean_absolute_difference_as_percent_of_the_mean_size": 16.2, "mean_absolute_difference_in_changes_between_members_as_percent_of_their_mean_size": null}, "RPBE against r²SCAN+rVV10": {"on_each_member's_sign": {"agree": 0, "disagree": 2}, "on_each_pair's_order": {"agree": 0, "disagree": 0, "too_close_to_tell": 1}, "mean_difference": 0.86, "mean_absolute_difference_as_percent_of_the_mean_size": 163.8, "mean_absolute_difference_in_changes_between_members_as_percent_of_their_mean_size": null}}}]}